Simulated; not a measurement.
{"material": "amorphous Si₆₁Mg₂₃B₁₆ oxynitride with 47% N", "nominal_atomic_percent": {"B": 6.76, "Mg": 9.71, "N": 27.16, "O": 30.62, "Si": 25.76}, "how_its_cells_were_made": "The learned potential PET-MAD-S 1.6 cooled 6 melts of about 98 atoms (starting temperature 3600 to 4300 K) at 100 to 120 K/ps, with its pressure corrected to DFT's, to 45% of their starting temperature, and then to 300 K in a few ps. VASP, in r²SCAN+rVV10 without spin, then relaxed each glass's atoms and volume at 0 K. Springs kept the hot anions from pairing. So fast a quench leaves more disorder than a real glass has, and the composition may really crystallise or unmix.", "cell": "Number 6 of 6. One cell's values scatter about the glass's.", "atoms_in_the_cell": {"B": 7, "Mg": 9, "N": 27, "O": 31, "Si": 26}, "structure": {"method": "A learned potential's quench, last relaxed in r²SCAN+rVV10 by our DFT code.", "cubic_cell_side_angstrom": 10.476, "positions_angstrom": {"B": [[3.93, 6.56, 10.09], [2.55, 4.81, 1.05], [7.13, 0.2, 0.36], [3.54, 2.63, 0.58], [7.87, 1.72, 2.13], [6.46, 1.73, 8.8], [5.53, 8.65, 10.02]], "Mg": [[4.77, 4.77, 2.48], [0.97, 7.21, 7.44], [6.84, 4.4, 7.91], [3.08, 7.69, 1.79], [9.26, 3.34, 8.75], [0.6, 2.82, 0.32], [2.79, 5.75, 4.91], [9.57, 8.7, 5.17], [3.33, 5.36, 7.61]], "N": [[9.54, 4.39, 0.15], [9.61, 8.88, 0.6], [8.28, 0.58, 1.26], [9.22, 4.93, 5.83], [7.57, 2.99, 1.48], [8.71, 5.29, 8.33], [2.77, 9.97, 4.34], [0.67, 2.74, 6.39], [8.0, 6.77, 0.1], [3.11, 6.93, 8.95], [5.31, 7.21, 10.21], [6.21, 1.27, 10.27], [5.21, 1.45, 8.15], [0.04, 0.16, 5.06], [0.67, 4.88, 4.32], [3.5, 5.83, 0.77], [7.34, 8.01, 2.53], [0.86, 0.16, 2.19], [0.58, 0.61, 10.3], [1.21, 9.01, 8.58], [4.71, 3.18, 1.12], [8.71, 5.21, 2.8], [2.0, 8.7, 0.38], [6.79, 9.3, 0.08], [10.23, 2.96, 2.26], [4.4, 9.44, 9.46], [3.29, 1.24, 0.13]], "O": [[0.1, 6.81, 9.64], [4.21, 1.59, 3.3], [8.59, 1.76, 5.86], [1.42, 5.31, 6.81], [3.47, 9.87, 1.86], [1.75, 4.92, 2.14], [3.1, 3.51, 7.99], [5.52, 9.88, 3.32], [6.35, 4.52, 9.97], [1.9, 2.55, 3.71], [6.33, 5.74, 4.16], [6.99, 6.27, 6.72], [6.33, 5.68, 1.8], [3.67, 2.13, 5.77], [6.07, 1.2, 5.6], [2.17, 7.63, 5.98], [5.98, 8.04, 5.04], [5.7, 3.65, 6.64], [2.45, 3.52, 0.48], [9.99, 0.63, 7.69], [2.08, 1.03, 7.98], [0.64, 3.01, 8.91], [7.62, 1.62, 3.44], [8.78, 7.02, 4.36], [3.19, 7.27, 3.64], [4.42, 6.06, 6.09], [9.54, 7.52, 6.85], [0.81, 8.52, 3.9], [3.81, 4.2, 4.05], [7.78, 9.84, 4.69], [7.51, 2.5, 8.53]], "Si": [[5.85, 6.48, 5.55], [1.07, 10.23, 3.85], [3.43, 2.65, 4.25], [6.47, 6.03, 0.21], [9.52, 5.55, 4.25], [5.12, 2.18, 6.55], [2.35, 8.32, 4.57], [9.0, 3.96, 1.67], [4.02, 10.47, 3.28], [6.22, 3.04, 0.51], [2.12, 10.47, 0.93], [0.38, 4.37, 5.98], [7.51, 1.02, 4.93], [7.42, 6.31, 3.02], [0.46, 8.33, 10.12], [7.99, 8.28, 0.89], [9.24, 5.82, 9.83], [6.67, 8.91, 3.86], [0.8, 0.24, 8.61], [9.96, 0.05, 1.08], [4.54, 0.69, 9.58], [8.66, 6.15, 6.89], [0.98, 3.74, 3.07], [10.15, 1.33, 6.16], [1.77, 2.67, 7.81], [2.85, 8.56, 9.27]]}}, "density": {"method": "The volume that VASP's r²SCAN+rVV10 gave after the learned potential's quench.", "known_error": "It was 4% from the measured density (root mean square) in 45 oxide glasses and dense films.", "g_per_cm3": 2.74}, "thermal_conductivity": {"method": "Calculated by the harmonic theory of Allen and Feldman, in r²SCAN+rVV10 without spin, by our plane-wave PAW DFT code. That relaxed the cell's atoms again at its volume, to 0.003 eV/Å, and found its force constants by perturbation theory, at 500 eV and Γ. They were interpolated to 4×4×4 wavevectors, with the long-ranged forces of the Born charges. A mode's diffusivity sums its couplings to the others by the heat flux, and we gave that sum's delta function a Gaussian's standard deviation of 1.7 meV, which is four spacings of the lower half of the modes. The modes have Bose–Einstein statistics, and the structure is frozen at every temperature. Anharmonicity, the long free paths of sound waves, any electrons' heat and a film's interfaces are left out.", "known_error": "It usually reads low, and it failed its check on films. For about 55 bulk oxide glasses at room temperature, it gave a median 0.8 of the measured value, and 0.65 to 1.1 for eight in ten. About a quarter of those were measured as diffusivities, which we multiplied by our own heat capacities. For 19 oxide and nitride films the median was 0.8 too, but that range was 0.5 to 1.6, and it predicted the changes between one laboratory's films no better than assuming none. In–Zn and In–Ga–Zn oxides read 0.45 to 0.75, and no oxide of Hf or Zr could be checked. Other temperatures are nearly unchecked, and the cold values can be much lower still, as Si₃N₄'s was at 100 K.", "at_300_k_w_per_m_k": 1.15, "along_x_y_and_z_at_300_k_w_per_m_k": [1.22, 1.18, 1.06], "by_temperature_w_per_m_k": {"100 K": 0.464, "150 K": 0.718, "200 K": 0.908, "250 K": 1.05, "300 K": 1.15, "400 K": 1.3, "500 K": 1.38, "600 K": 1.44}}, "dielectric_response": {"method": "Perturbation theory in r²SCAN+rVV10 by our DFT code, on a shifted 2×2×2 mesh, with the ions' part from the harmonic modes at Γ. One soft mode can dominate that part in a cell.", "known_error": "These weren't themselves checked against measurements. In 356 oxide cells both constants were a median 2% above those of a method in VASP, whose static constant erred by about 25% against measured oxides. That one was 1.6 to 1.8 times too high for five of nine films with much La or Zr, and only 0.4 to 0.6 of the four highest measured constants, those of Nb₂O₅, SrTa₂O₆, LaLuO₃ and a bismuth borate.", "electronic_dielectric_constant": 3.13, "static_dielectric_constant": 7.36, "mean_born_charges_e": {"B": 2.06, "Mg": 2.1, "N": -2.18, "O": -1.84, "Si": 3.17}}, "run_times": ["r²SCAN+rVV10 relaxation, perturbation theory with a field and Allen–Feldman sums in our DFT code (100 atoms): 358 s on 16 vCPUs (AMD EPYC)."]}